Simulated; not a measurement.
{"formula": "MoO3", "space_group": "Pna2_1", "property": "doping limits", "method": {"name": "r²SCAN supercells of the charged native defects, at one k-point, corrected for their size, and set against HSE06's band edges", "program": "VASP 6.6.1, with our DFT code for the band edges and the permittivity, and pydefect 0.10.1 for the correction", "known_error": "Where two crystals' limits differed by 0.75 eV or more, the one with the lower value had reached the higher measured carrier density in 26 of 26 p-type pairs, mostly against three oxides, and 36 of 47 n-type ones, and in wide gaps the limits can be too hopeful by 0.7 eV or more."}, "notes": ["The limits are from vacancies of Mo and O; interstitial Mo and O; the antisites O on Mo and Mo on O. Net charges are in brackets, with any spin. With its electrons paired, each is taken at its usual charges, or, if it has none, at growing charges of both signs, up to one that is too great for it, and beyond 4 only as far as its ions' full charges lead. Unpaired electrons are tried where one of those states has a level for them. A listed state needn't be the defect's stable one anywhere in the gap, and at a high charge may include carriers that the host traps beside it. The supercell has 64 atoms, and its images lie 10.6 Å apart. There, at one mean-value k-point, away from Γ, VASP relaxed 56 defect structures with PBEsol, and then, with r²SCAN, each defect's best at each charge that it held. A relaxation stops, often at its first step in the second functional, once it is predicted to gain under 4 meV more in the first or 8 meV in the second, and that gain is counted. One that runs out of steps may have up to 50 meV left. The size correction (after Kumagai and Oba) uses a static permittivity of 10 to 125 by axis.", "A limit is the Fermi level at which the first of these native defects costs nothing, and says nothing of whether a dopant dissolves or is shallow.", "Aligned by the mean electrostatic potential, HSE06's valence-band top lies 0.65 eV below r²SCAN's, and its conduction-band bottom 0.24 eV above r²SCAN's, whose gap is 2.19 eV with the supercell's settings. HSE06 can make a gap this wide too narrow, and both limits too hopeful. In our tests the limits were up to 0.7 eV too hopeful in main-group oxides and nitrides, and the gaps fell shortest in salts, while those of titanates and a tantalate were about right. The chemical potentials are bounded by the crystal's competing phases, calculated in our DFT code with r²SCAN at 0 K, and by O₂ at 1000 K and 1 bar, with free energies from CODATA and the NIST-JANAF tables. Any lower form of its own formula is ignored.", "The remaining notes are on the crystal's structure and ground state.", "The gap in r²SCAN is typically 20 to 30% too narrow, by our tests."], "structure": {"cell": {"a": 5.587, "b": 5.423, "c": 7.163}, "sites": [["Mo", "4a", 0.0834, 0.006, 0], ["O", "4a", 0.0083, 0.9309, 0.2479], ["O", "4a", 0.1987, 0.2867, 0.4594], ["O", "4a", 0.2488, 0.271, 0.0362]], "relaxed_in": "r²SCAN", "starting_structure": "a calculated one from the Materials Project"}, "values": {"host_band_gap_eV": 3.08, "p_type_limit_above_valence_band_eV": null, "n_type_limit_below_conduction_band_eV": -0.51, "growth_for_these_limits": "the best for each doping"}, "ground_state": {"method": "r²SCAN", "program": "our DFT code", "energy_above_hull_meV_per_atom": 0, "magnetic_order": "none"}, "notes_on_the_results": {"notes": ["p-type limit: not settled, since the whole cell rearranged around Mo on O (6+) and Mo on O (7+), which might pin first. The structures that did settle put it at 1.94 eV or more, counted from the valence-band top into the gap. With the Fermi level at that value, interstitial Mo (6+) costs nothing. This is with chemical potentials, counted from the elements at 0 K, of −4.98 eV for Mo and −1.10 eV for O, in equilibrium with O₂ gas at 1000 K and 1 bar.", "In that growth, with the Fermi level at the valence-band top, the formation energies, in the order in which the donors would pin it, are −11.65 eV for interstitial Mo (6+), −3.79 eV for the O vacancy (2+), −14.86 eV for Mo on O (8+), 9.44 eV for O on Mo (2+) and 8.24 eV for O on Mo (+, spin 1/2). Where a defect costs more at a greater charge, by these energies it never takes that charge with the Fermi level in the gap. For Mo on O (2+) and Mo on O (3+) there is only a rough estimate from PBEsol, by which each would pin the Fermi level later. Interstitial Mo (6+) has 5 O at 1.73 to 2.08 Å, and one O atom has moved 1.0 Å towards it.", "n-type limit: −0.51 eV, counted from the conduction-band bottom into the gap, and so inside the band. Only with the Fermi level there would the Mo vacancy (6−) cost nothing. In a gap this wide, the error in that edge leaves it open whether n-type doping is hindered. This is in the growth that favours n-type doping most, with chemical potentials, counted from the elements at 0 K, of −4.60 eV for Mo and −1.23 eV for O, in equilibrium with solid Mo₉O₂₆ from the Materials Project.", "In that growth, with the Fermi level at the conduction-band bottom, the formation energies, in the order in which the acceptors would pin it, are 3.03 eV for the Mo vacancy (6−), 1.47 eV for interstitial O (2−), 4.53 eV for the Mo vacancy (5−, spin 1/2), 6.49 eV for O on Mo (6−), 5.63 eV for O on Mo (5−, spin 1/2), 6.09 eV for O on Mo (4−), 6.28 eV for O on Mo (3−, spin 1/2), 2.99 eV for interstitial O (−, spin 1/2), 7.24 eV for O on Mo (2−) and 8.95 eV for O on Mo (−, spin 1/2). Where a defect costs more at a greater charge, by these energies it never takes that charge with the Fermi level in the gap. Around the Mo vacancy (6−), its 4 nearest O (at first 1.73 to 1.91 Å away) move by 0.1 to 0.5 Å outwards.", "O on Mo (4+) and O on Mo (3+) are left out, since each doesn't hold that charge here, and takes electrons from the valence band or from distant atoms. Mo on O (4+), the Mo vacancy (7−), O on Mo (8−), Mo on O (2−) and Mo on O (−) are left out, since each doesn't hold that charge here, and gives electrons to the conduction band or to distant atoms. Whether a defect holds a charge was tested only in PBEsol or r²SCAN, so a state that is left out might be held with the Fermi level between r²SCAN's band edge and HSE06's. The n-type limit lies beyond r²SCAN's own band edge, so such a state could pin the Fermi level sooner. A hole or an electron in a wide orbital that is made of a band's own states is taken to move with that band's edge from r²SCAN to HSE06. The formation energies above include that change, which is 1.30 eV for O on Mo (2+).", "The remaining notes are on the crystal's structure and ground state.", "The crystal's relaxation began in space group Pc with 16 atoms in the primitive cell, and ended within 0.03 Å of the higher symmetry of space group Pna2_1."]}, "run_times": {"this_property": ["Our DFT code, r²SCAN single point (16 atoms, 48 k-points): 7 s on 4 vCPUs (AMD EPYC).", "Our DFT code, HSE06 single point with band energies (16 atoms, 54 k-points, bands at 3 k-points): 83 s on 16 vCPUs (AMD EPYC).", "Our DFT code, r²SCAN single point with band energies (16 atoms, 96 k-points, bands at 4 k-points): 16 s on 4 vCPUs (AMD EPYC).", "Our DFT code, r²SCAN DFPT Γ-point phonons, permittivity and Born charges with their ground state (16 atoms, 72 k-points, further k-points of its own for the field's response): 53 s on 16 vCPUs (AMD EPYC).", "Our DFT code, r²SCAN DFPT Γ-point phonons with their ground state (16 atoms, 280 k-points): 2.0 min on 16 vCPUs (AMD EPYC).", "pydefect, finite-size charge corrections, 73 runs: 2 to 3 s each on 4 vCPUs, summing to 3.1 min.", "Its runs, timed or not, include those on the perfect crystal, and any on an element, but not those behind its hull of competing phases."]}}